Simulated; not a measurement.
{"formula": "Fe4AlGe", "space_group": "C2/m", "property": "plasma frequency and Fermi velocity", "method": {"name": "r²SCAN", "program": "The DFT code and BoltzTraP2 26.3.1", "known_error": "In our tests on 28 metals, its plasma frequencies missed the measured ones by 13% in the median and were mostly too high, most of all in the magnets Fe and FeSn, at 1.7 and 2.6 times the measured."}, "notes": ["BoltzTraP2 interpolated the bands from 5560 irreducible k-points. The sums over the Fermi surface are at 300 K, without spin–orbit coupling. The plasma frequency is Drude's, unscreened. All electrons are taken to have one mean free path λ, which isn't calculated. Correlations that make electrons heavier are left out.", "These are the figures of the magnetic order that is given, and can change much with that order.", "The remaining notes are on the crystal's structure and ground state.", "r²SCAN puts the magnetic metals Cr, Fe and Co too low in energy beside many of their compounds, so one that has been made can seem unstable, most of all where that element is among its competing phases.", "r²SCAN can give a metal moments that are too large, or that the real one lacks, and can choose the wrong order."], "structure": {"cell": {"a": 8.761, "b": 4.085, "c": 5.151, "beta": 126.12}, "sites": [["Fe", "4i", 0.3312, 0, 0.0099], ["Fe", "4i", 0.3354, 0, 0.5189], ["Al", "2a", 0, 0, 0], ["Ge", "2c", 0, 0, 0.5]], "relaxed_in": "r²SCAN", "starting_structure": "a calculated one from the Alexandria database"}, "values": {"plasma_frequency_eV": 5.51, "rms_fermi_velocity_1e5_m_per_s": 5.84, "resistivity_times_mean_free_path_1e-16_ohm_m2": 10.7, "lowest_plasma_frequency_eV": 4.9, "highest_plasma_frequency_eV": 6.11, "resistivity_times_mean_free_path_along_best_axis_1e-16_ohm_m2": 9.0, "resistivity_times_mean_free_path_along_worst_axis_1e-16_ohm_m2": 12.7, "spin_polarisation_of_current_percent": 44}, "ground_state": {"method": "r²SCAN", "program": "dft", "energy_above_hull_meV_per_atom": 39, "magnetic_order": "ferromagnetic"}, "notes_on_the_results": {"notes": ["The plasma frequency is 6.11 eV along b, 5.44 at 9° from the normal to the bc plane and 4.90 at 9° from c, with a root mean square of 5.51.", "The resistivity times λ is 9.00 × 10⁻¹⁶ Ω m² along b, 11.0 at 13° from the normal to the bc plane and 12.7 at 13° from c, with a harmonic mean of 10.7.", "The mean plasma frequency is 4.67 eV for the majority spin and 2.92 eV for the minority spin, which add in squares. In these sums the two spins have 0.14 and 0.28 states per eV and atom, with root-mean-square velocities of 8.47 and 3.82 × 10⁵ m/s. With one relaxation time, the current's spin polarisation is 44%, in favour of the majority spin."]}, "run_times": {"this_property": ["r²SCAN single point with band energies, 16 runs (6 atoms, 1,152 k-points, spin-polarised): from 17 s to 24 s (both of those: bands at 695 k-points) on 16 vCPUs (AMD EPYC), summing to 5.6 min.", "BoltzTraP2, band interpolation and Boltzmann transport, 3 runs (6 atoms): from 16 s (9 bands, 262 irreducible k-points) to 36 s (10 bands, 2,018 irreducible k-points) on 4 vCPUs (AMD EPYC), summing to 73 s.", "BoltzTraP2, band interpolation and Boltzmann transport (6 atoms, 9 bands, 5,560 irreducible k-points): 1.7 min on 32 vCPUs (Intel Xeon).", "Together these used 2.5 vCPU-hours."]}}